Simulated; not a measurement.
{"formula": "LiSrNiF6", "space_group": "P-31c", "property": "infrared spectrum", "method": {"name": "r²SCAN+U (U = 2.4 eV on Ni), from the harmonic vibrations at Γ and the Born charges, with those charges from Berry phases, and with the electronic permittivity in PBEsol+U (U = 6.2 eV on Ni)", "program": "dft", "known_error": "In our tests of r²SCAN on 200 measured infrared and Raman lines of 41 crystals, half of the frequencies were within 1.6% and nine in ten within 7%, soft ones worst, but no intensity was compared with a measurement; none of those tests was on a magnet."}, "notes": ["By symmetry, the optical modes are 3A1g + 8Eg, seen in Raman spectra alone; 5A2u + 9Eu, seen in infrared spectra alone; and 4A1u + 5A2g, seen in neither.", "Only a few kinds of bond are examined in naming a mode's motion, so it may also stretch others.", "The lines are at their harmonic, transverse frequencies. Stability away from Γ wasn't calculated. Intensities are areas, averaged over directions and for a mole of the formula as it's written. A relative one has the largest as 100, and is null where symmetry forbids the line. Brackets give the direction of the field that is absorbed. Only the main shares of the kinetic energy are given.", "The remaining notes are on the crystal's structure and ground state.", "In our tests on five chlorides and bromides, the gap in r²SCAN with a U was up to 1.5 eV too narrow. We have tested no fluoride, whose gap may be several eV too narrow.", "r²SCAN+U can choose the wrong magnetic order, or give one to a crystal that really has none."], "caution": "Some of these results are doubtful; see the notes after them.", "values": {"infrared_active_lines": 14, "strongest_line_cm-1": 388, "its_intensity_km_per_mol": 646, "total_intensity_km_per_mol": 2435, "highest_polar_longitudinal_frequency_cm-1": 576, "lines": [{"frequency_cm-1": 74, "symmetry": "Eg", "relative_intensity": null, "raman_active": true, "kinetic_energy": "F 70%, Ni 27%", "motion": "shifts NiF₆ groups"}, {"frequency_cm-1": 87, "symmetry": "A2u (∥ c)", "relative_intensity": 10, "raman_active": false, "kinetic_energy": "F 67%, Sr 32%"}, {"frequency_cm-1": 88, "symmetry": "Eu (⊥ c)", "relative_intensity": 8, "raman_active": false, "kinetic_energy": "F 68%, Sr 30%", "motion": "turns NiF₆ groups"}, {"frequency_cm-1": 97, "symmetry": "A2g", "relative_intensity": null, "raman_active": false, "kinetic_energy": "F 71%, Ni 27%", "motion": "shifts NiF₆ groups"}, {"frequency_cm-1": 113, "symmetry": "Eu (⊥ c)", "relative_intensity": 0, "raman_active": false, "kinetic_energy": "Sr 77%, F 22%"}, {"frequency_cm-1": 124, "symmetry": "Eu (⊥ c)", "relative_intensity": 15, "raman_active": false, "kinetic_energy": "F 64%, Sr 34%"}, {"frequency_cm-1": 127, "symmetry": "Eg", "relative_intensity": null, "raman_active": true, "kinetic_energy": "F 99%"}, {"frequency_cm-1": 166, "symmetry": "A1u", "relative_intensity": null, "raman_active": false, "kinetic_energy": "Sr 85%"}, {"frequency_cm-1": 200, "symmetry": "Eg", "relative_intensity": null, "raman_active": true, "kinetic_energy": "F 88%", "motion": "bends NiF₆ groups"}, {"frequency_cm-1": 209, "symmetry": "Eu (⊥ c)", "relative_intensity": 4, "raman_active": false, "kinetic_energy": "F 66%, Sr 21%"}, {"frequency_cm-1": 216, "symmetry": "A1u", "relative_intensity": null, "raman_active": false, "kinetic_energy": "F 97%", "motion": "bends NiF₆ groups"}, {"frequency_cm-1": 219, "symmetry": "A2g", "relative_intensity": null, "raman_active": false, "kinetic_energy": "Ni 44%, F 35%, Li 21%", "motion": "bends NiF₆ groups"}, {"frequency_cm-1": 224, "symmetry": "A2u (∥ c)", "relative_intensity": 2, "raman_active": false, "kinetic_energy": "Ni 39%, F 33%, Li 28%", "motion": "bends NiF₆ groups"}, {"frequency_cm-1": 229, "symmetry": "A1g", "relative_intensity": null, "raman_active": true, "kinetic_energy": "F 100%", "motion": "bends NiF₆ groups"}, {"frequency_cm-1": 234, "symmetry": "A2g", "relative_intensity": null, "raman_active": false, "kinetic_energy": "F 83%, Li 17%", "motion": "turns NiF₆ groups"}, {"frequency_cm-1": 249, "symmetry": "A2u (∥ c)", "relative_intensity": 23, "raman_active": false, "kinetic_energy": "F 62%, Sr 32%"}, {"frequency_cm-1": 253, "symmetry": "Eu (⊥ c)", "relative_intensity": 16, "raman_active": false, "kinetic_energy": "F 92%", "motion": "bends NiF₆ groups"}, {"frequency_cm-1": 261, "symmetry": "Eg", "relative_intensity": null, "raman_active": true, "kinetic_energy": "F 92%", "motion": "bends NiF₆ groups"}, {"frequency_cm-1": 312, "symmetry": "Eu (⊥ c)", "relative_intensity": 28, "raman_active": false, "kinetic_energy": "F 68%, Li 28%"}, {"frequency_cm-1": 313, "symmetry": "Eg", "relative_intensity": null, "raman_active": true, "kinetic_energy": "F 68%, Li 28%"}, {"frequency_cm-1": 320, "symmetry": "A2u (∥ c)", "relative_intensity": 3, "raman_active": false, "kinetic_energy": "Li 61%, F 35%"}, {"frequency_cm-1": 328, "symmetry": "A2g", "relative_intensity": null, "raman_active": false, "kinetic_energy": "F 51%, Li 49%"}, {"frequency_cm-1": 335, "symmetry": "A1g", "relative_intensity": null, "raman_active": true, "kinetic_energy": "F 100%", "motion": "bends NiF₆ groups"}, {"frequency_cm-1": 348, "symmetry": "A1u", "relative_intensity": null, "raman_active": false, "kinetic_energy": "F 91%", "motion": "bends NiF₆ groups"}, {"frequency_cm-1": 352, "symmetry": "Eu (⊥ c)", "relative_intensity": 5, "raman_active": false, "kinetic_energy": "F 62%, Ni 23%", "motion": "bends NiF₆ groups"}, {"frequency_cm-1": 353, "symmetry": "Eg", "relative_intensity": null, "raman_active": true, "kinetic_energy": "F 57%, Li 22%, Ni 21%", "motion": "bends NiF₆ groups"}, {"frequency_cm-1": 388, "symmetry": "Eu (⊥ c)", "relative_intensity": 100, "raman_active": false, "kinetic_energy": "Li 52%, F 48%"}, {"frequency_cm-1": 396, "symmetry": "Eg", "relative_intensity": null, "raman_active": true, "kinetic_energy": "F 58%, Li 42%"}, {"frequency_cm-1": 481, "symmetry": "Eu (⊥ c)", "relative_intensity": 86, "raman_active": false, "kinetic_energy": "F 67%, Ni 30%", "motion": "stretches Ni–F antisymmetrically"}, {"frequency_cm-1": 485, "symmetry": "A2u (∥ c)", "relative_intensity": 75, "raman_active": false, "kinetic_energy": "F 61%, Ni 31%", "motion": "stretches Ni–F antisymmetrically"}, {"frequency_cm-1": 490, "symmetry": "Eg", "relative_intensity": null, "raman_active": true, "kinetic_energy": "F 68%, Ni 30%", "motion": "stretches Ni–F antisymmetrically"}, {"frequency_cm-1": 530, "symmetry": "A1g", "relative_intensity": null, "raman_active": true, "kinetic_energy": "F 100%", "motion": "stretches Ni–F symmetrically"}, {"frequency_cm-1": 534, "symmetry": "A1u", "relative_intensity": null, "raman_active": false, "kinetic_energy": "F 97%", "motion": "stretches Ni–F symmetrically"}, {"frequency_cm-1": 577, "symmetry": "A2g", "relative_intensity": null, "raman_active": false, "kinetic_energy": "F 60%, Ni 29%", "motion": "stretches Ni–F antisymmetrically"}]}, "structure": {"cell": {"a": 5.15, "c": 10.383}, "sites": [["Li", "2c", "1/3", "2/3", 0.25], ["Sr", "2b", 0, 0, 0], ["Ni", "2d", "2/3", "1/3", 0.25], ["F", "12i", 0.0171, 0.3755, 0.6466]], "relaxed_in": "r²SCAN+U (U = 2.4 eV on Ni)", "starting_structure": "a calculated one from the Materials Project"}, "ground_state": {"method": "r²SCAN+U", "program": "dft", "energy_above_hull_meV_per_atom": 27, "magnetic_order": "antiferromagnetic", "kind_of_order_is_decided_in_this_method": false}, "notes_on_the_results": {"notes": ["HSE06 gave no electronic permittivity. In HSE06 this magnet came out with no gap, or almost none. Its states weren't searched in that functional, so that needn't be the lowest. So PBEsol stood in for HSE06, with a U of 6.2 eV on Ni. In our tests PBEsol+U's value was 8 to 34% above HSE06's in seven magnets, and 81% in one with a narrow gap, so it doesn't compare well with another crystal's in HSE06.", "The second strongest line, at 481 cm⁻¹, is 86% as strong as the strongest, so a small error could make them change places.", "The Born charges, as means over directions and each element's atoms, are 1.04 for Li, 2.63 for Sr, 2.88 for Ni and −1.09 for F. A line's dipole needn't follow from the mean Born charges, since their principal values run from −1.76 to −0.65 for F.", "The remaining notes are on the crystal's structure and ground state.", "Another structure of this formula, one from the Materials Project in space group Cc, which starts out like the crystal and relaxes to a lower minimum that is 2% smaller in volume, lies 12 meV per atom below the crystal.", "The magnetic order is undecided, since the lowest states are too close to rank with confidence.", "The gap depends on the order: in r²SCAN+U and on the same k-points, another state, with a net moment of 3.0 μB per formula unit, has a gap that is 0.07 eV narrower."]}, "run_times": {"this_property": ["r²SCAN+U finite-difference Γ-point phonons with their ground state (18 atoms, 75 k-points, spin-polarised): 5.4 min on 16 vCPUs (AMD EPYC).", "r²SCAN+U single point with Berry-phase polarisation (18 atoms, 108 k-points, spin-polarised): 38 s on 4 vCPUs (Intel Xeon).", "r²SCAN+U single point with Berry-phase polarisation, 9 runs (18 atoms, 108 k-points, spin-polarised): 24 to 85 s each on 16 vCPUs, summing to 5.5 min.", "HSE06 single point (18 atoms, 32 k-points, spin-polarised): 4.3 min on 16 vCPUs (AMD EPYC).", "PBEsol+U single point, 4 runs (18 atoms, spin-polarised): from 8 s (32 k-points, light settings) to 36 s (196 k-points) on 4 vCPUs, summing to 69 s.", "PBEsol+U search for the lowest filling of the orbitals, 2 runs (18 atoms, 12 k-points, spin-polarised, light settings): 9 s to 3.8 min each on 4 vCPUs.", "PBEsol+U single point with band energies, 3 runs (18 atoms, 196 k-points, spin-polarised): from 13 s (bands at 21 k-points) to 18 s (bands at 33 k-points) on 16 vCPUs (AMD EPYC), summing to 49 s.", "PBEsol+U DFPT permittivity and Born charges with their ground state (18 atoms, 75 k-points, 144-point k-mesh for the field's response in a reduced basis, spin-polarised): 3.4 min on 16 vCPUs (AMD EPYC).", "Together these used 5.6 vCPU-hours."]}}